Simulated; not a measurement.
{"formula": "TiP2S6", "space_group": "P4_2/m", "property": "orbital make-up of the electronic states", "method": {"name": "r²SCAN, with Löwdin's projections of the states", "program": "our DFT code", "known_error": "In our tests on 61 crystals, our DFT code and VASP agreed within 0.05 eV on a centre and 1 point on a share nine times in ten, but another choice of orbitals often changes a share by 10 to 60% of itself, and typically moves a centre by 0.1 eV, or by 0.3 for an early metal's d and 0.7 for a metal's p."}, "notes": ["Our DFT code projects the states on free atoms' orbitals, made orthogonal by Löwdin's method, and our own script averages over energy, so counts and shares are approximate.", "A shell's centre is the mean energy of the middle 80% of its filled states, over all its element's atoms, and its marks are the means around their 10% and 90% points. Its count includes its share of the bonds, so a formally empty shell has one too.", "Energies are from the valence-band top, and states are counted down to −17 eV. A shell may have gaps between its marks, so its centre is a mean and needn't be a level. Weight in a distant band can pull a mark far out, and the centre too.", "The shares of the highest filled and the lowest empty state are means over any states that are degenerate with them. Those within 0.3 eV can differ, since a flatter band nearby can outweigh that state.", "The rest of the states lies in shells that aren't named, such as most elements' outer s, or in no orbital, as between the atoms. Most metals' empty p shells aren't projected on, so their neighbours' counts and shares take in part of that weight.", "The remaining notes are on the crystal's structure and ground state.", "The gap in r²SCAN is typically 20 to 30% too narrow, by our tests."], "values": {"filled_shells": {"Ti 3d": {"electrons_per_atom": 2.6, "centre_eV": -2.41, "lower_mark_eV": -7.1, "upper_mark_eV": -0.9}, "P 3p": {"electrons_per_atom": 2.9, "centre_eV": null, "lower_mark_eV": null, "upper_mark_eV": -3.0}, "S 3p": {"electrons_per_atom": 4.5, "centre_eV": -2.7, "lower_mark_eV": -6.2, "upper_mark_eV": -0.7}}, "shares_within_0.3_eV_of_the_valence_band_top_percent": {"S 3p": 92, "Ti 3d": 4, "P 3p": 1, "the rest": 3}, "shares_within_0.3_eV_of_the_conduction_band_bottom_percent": {"Ti 3d": 74, "S 3p": 16, "P 3p": 3, "the rest": 7}, "shares_of_the_highest_filled_state_percent": {"S 3p": 95, "Ti 3d": 3, "the rest": 2}, "shares_of_the_lowest_empty_state_percent": {"Ti 3d": 67, "S 3p": 13, "P 3p": 7, "the rest": 13}}, "structure": {"cell": {"a": 6.692, "c": 9.402}, "sites": [["Ti", "2e", 0, 0, 0.25], ["P", "4j", 0.051, 0.3391, 0], ["S", "4j", 0.1868, 0.8473, 0], ["S", "8k", 0.201, 0.2962, 0.1834]], "relaxed_in": "r²SCAN", "starting_structure": "a guess, made by putting other elements into another crystal's structure, and relaxing or resizing it with learned potentials"}, "ground_state": {"method": "r²SCAN", "program": "our DFT code", "energy_above_hull_meV_per_atom": 81, "magnetic_order": "none"}, "notes_on_the_results": {"notes": ["Part of P 3p lies far down, among the s bands, which pull its lower mark down to −13.3 eV, and can pull its centre too, which comes out at −7.46 eV, so neither is given as a value.", "The remaining notes are on the crystal's structure and ground state.", "The crystal lies 81 meV per atom above another structure of this formula, a measured one (COD 1528603) in space group Fdd2."]}, "run_times": {"this_property": ["Our DFT code, r²SCAN single point with density of states (18 atoms, 48 k-points, 486-point k-mesh for the density of states): 46 s on 16 vCPUs (Intel Xeon)."]}}